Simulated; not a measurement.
{"series": "Knocking atoms off bare GaN(10-10), along the normal", "what_changes": "the kicked atoms", "about": "These values are gathered from the members' own records, and the series may have further members that aren't given here. A pair of members is compared in the methods that have both. The methods disagree on it if two put it in opposite orders, each by more than any stated margin, and it's otherwise too close to tell if one is within that margin. Signs are counted likewise. A percentage is null where the mean size is within the margin. Agreement between methods doesn't show that they're right.", "quantities": [{"quantity": "the least kick that takes it off, in eV", "methods_and_checks": ["Molecular dynamics in r²SCAN in VASP, on few k-points, with each threshold found to within 3%. Where surfaces are compared, each has one site, chosen for its few bonds to the host, and beside a foreign atom if any is. It needn't be the easiest site. A group's atoms all get the same velocity, and the threshold for a recoil of just one of them could be quite different. A sample was searched again in other functionals. Three thresholds in r²SCAN were checked against electron-beam damage. A threshold's largest part is the energy to free an atom, which was checked by 24 elements' cohesive energies, without zero-point or spin–orbit terms. In r²SCAN those are a mean of 0.36 eV (6%) off, and the differences between elements 0.51 eV (25%), of which 94% have the right sign. The three thresholds meet the marks that were set beforehand, and those differences miss theirs, of 20%. Neither check has a surface of this sort, so it's unchecked."], "members": [{"member": "Ga from atom 72, with 4 bonds to N", "r²SCAN": 13.8}, {"member": "Ga from atom 84, with 3 bonds to N", "r²SCAN": 10.2}, {"member": "N from atom 78, with 4 bonds to Ga", "r²SCAN": 8.92}, {"member": "N from atom 90, with 3 bonds to Ga", "note": "After a weaker kick it comes back while moving fast sideways, and might then bounce off.", "r²SCAN": 7.96}]}, {"quantity": "the frozen removal energy, in eV", "methods_and_checks": ["In VASP, on few k-points. The energy to take the kicked atoms far away with every atom frozen, theirs and the slab's, as single points on the r²SCAN structure. The slab and the free atoms are each neutral, and each the lowest that a few starting spins led to. The other methods start from r²SCAN's electronic states, and only rVV10 has long-range dispersion. Nothing relaxes, so it's more than a desorption energy. It can't be measured."], "members": [{"member": "Ga from atom 72, with 4 bonds to N", "r²SCAN": 10.62, "r²SCAN+rVV10": 10.9, "PBEsol": 11.05, "RPBE": 9.22, "HSE06": 10.87}, {"member": "Ga from atom 84, with 3 bonds to N", "r²SCAN": 8.93, "r²SCAN+rVV10": 9.19, "PBEsol": 9.34, "RPBE": 7.7, "HSE06": 9.19}, {"member": "N from atom 78, with 4 bonds to Ga", "r²SCAN": 8.16, "r²SCAN+rVV10": 8.28, "PBEsol": 8.61, "RPBE": 7.48, "HSE06": 8.24}, {"member": "N from atom 90, with 3 bonds to Ga", "r²SCAN": 6.89, "r²SCAN+rVV10": 6.99, "PBEsol": 7.4, "RPBE": 6.42, "HSE06": 6.98}], "agreement": {"margin": 0.1, "all methods": {"on_each_member's_sign": {"agree": 4, "disagree": 0}, "on_each_pair's_order": {"agree": 6, "disagree": 0}}, "r²SCAN+rVV10 against r²SCAN": {"on_each_member's_sign": {"agree": 4, "disagree": 0}, "on_each_pair's_order": {"agree": 6, "disagree": 0}, "mean_difference": 0.19, "mean_absolute_difference_as_percent_of_the_mean_size": 2.2, "mean_absolute_difference_in_changes_between_members_as_percent_of_their_mean_size": 5.7}, "PBEsol against r²SCAN": {"on_each_member's_sign": {"agree": 4, "disagree": 0}, "on_each_pair's_order": {"agree": 6, "disagree": 0}, "mean_difference": 0.45, "mean_absolute_difference_as_percent_of_the_mean_size": 5.2, "mean_absolute_difference_in_changes_between_members_as_percent_of_their_mean_size": 2.7}, "RPBE against r²SCAN": {"on_each_member's_sign": {"agree": 4, "disagree": 0}, "on_each_pair's_order": {"agree": 6, "disagree": 0}, "mean_difference": -0.945, "mean_absolute_difference_as_percent_of_the_mean_size": 10.9, "mean_absolute_difference_in_changes_between_members_as_percent_of_their_mean_size": 27.9}, "HSE06 against r²SCAN": {"on_each_member's_sign": {"agree": 4, "disagree": 0}, "on_each_pair's_order": {"agree": 6, "disagree": 0}, "mean_difference": 0.17, "mean_absolute_difference_as_percent_of_the_mean_size": 2.0, "mean_absolute_difference_in_changes_between_members_as_percent_of_their_mean_size": 5.9}}}]}